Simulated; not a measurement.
{"formula": "Rb2WCl2F4", "space_group": "C2/m", "property": "electric field gradients and quadrupole couplings", "method": {"name": "r²SCAN+U (U = 3 eV on W)", "program": "dft", "known_error": "In our tests on 74 crystals, none a known magnet or with a U, 83 quadrupole couplings lay typically 10% from the measured ones, but small ones can be far off, and in four salts with nearly degenerate d orbitals Fe's Mössbauer splittings were mostly 1.6 to 3 times too large."}, "notes": ["The gradients are for atoms at rest. Vzz is the tensor's principal value of largest size. A coupling is the size of eQVzz/h, for the isotope's tabulated quadrupole moment Q (Stone, IAEA, INDC(NDS)-0833, 2021).", "Spin–orbit coupling is left out, which can move the gradients at and beside W. In our tests it moved some heavy elements' by next to nothing, and Bi's in Bi₂Se₃ by over half.", "We haven't compared a gradient at W with measurement, so the known error doesn't cover it.", "The gradients are those of the magnetic state, whose order, uneven filling of the orbitals or slight distortion can give a site a gradient or an asymmetry that the structure's symmetry forbids. Where it makes a site's atoms differ, the largest is given. An NQR line leaves out the hyperfine field of that order, which would split it.", "The remaining notes are on the crystal's structure and ground state.", "The gap in r²SCAN+U may be too narrow, but a U on Mo or W can also open a gap in a crystal that is really a metal.", "The magnetic orders were compared without spin–orbit coupling, which is strong on W, and can change which is lowest.", "r²SCAN+U can choose the wrong magnetic order, or give one to a crystal that really has none."], "caution": "Some of these results are doubtful; see the notes after them.", "structure": {"cell": {"a": 12.167, "b": 6.243, "c": 5.169, "beta": 93.28}, "sites": [["Rb", "4i", 0.3598, 0, 0.3432], ["W", "2a", 0, 0, 0], ["Cl", "4i", 0.1826, 0, 0.823], ["F", "8j", 0.0496, 0.2266, 0.2397]], "relaxed_in": "r²SCAN+U (U = 3 eV on W)", "starting_structure": "a calculated one from the Alexandria database"}, "values": {"sites": {"Rb": {"Vzz_1e21_V_per_m2": 2.94, "asymmetry": 0.99, "isotope": "87Rb", "quadrupole_coupling_size_MHz": 9.51, "highest_NQR_line_MHz": 5.47}, "W": {"Vzz_1e21_V_per_m2": 9.47, "asymmetry": 0.39}, "Cl": {"Vzz_1e21_V_per_m2": 12.5, "asymmetry": 0.04, "Vzz_axis": "towards a neighbouring W", "isotope": "35Cl", "quadrupole_coupling_size_MHz": 24.7, "highest_NQR_line_MHz": 12.3}, "F": {"Vzz_1e21_V_per_m2": 7.96, "asymmetry": 0.66}}}, "ground_state": {"method": "r²SCAN+U", "program": "dft", "energy_above_hull_meV_per_atom": 0, "magnetic_order": "antiferromagnetic", "kind_of_order_is_decided_in_this_method": false}, "notes_on_the_results": {"notes": ["By Löwdin's projections, Cl's p orbital along the axis of Vzz holds 1.72 electrons, and the two across it 1.94 each on average. These counts move charge from anions to cations, so they compare only between sites with like neighbours, and to about 0.03 electron. In our tests such counts followed large changes of a gradient, but not always those of about 10%.", "Where the asymmetry is near 1, Vzz's sign and axis say little.", "The remaining notes are on the crystal's structure and ground state.", "The magnetic order is undecided, since the lowest states are too close to rank with confidence.", "The gap depends on the order: in r²SCAN+U and on the same k-points, another state, with a net moment of 2.0 μB per formula unit, has a gap that is 0.12 eV narrower.", "The electrons with a U may settle in several states, and this is the lowest that a search found in this cell."]}, "run_times": {"this_property": ["r²SCAN+U single point with electric field gradients (18 atoms, 96 k-points, spin-polarised): 23 s on 16 vCPUs (Intel Xeon).", "r²SCAN+U single point (18 atoms, 96 k-points, spin-polarised): 36 s on 16 vCPUs (Intel Xeon).", "Together these used 16 vCPU-minutes."]}}